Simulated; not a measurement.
{"formula": "SrAl2Te4", "space_group": "I422", "property": "band gap under pressure", "method": {"name": "r²SCAN+rVV10, from cells of slightly less and more volume with the shape and atoms relaxed, at 0 K", "program": "dft", "known_error": "In our tests of r²SCAN on nine mostly stiff crystals without moments, the gap's dE/d ln V was on average 1.0 eV from the measured one and its dE/dP 7 meV per GPa, though a soft crystal's error per GPa can be many times that."}, "notes": ["The slopes leave out spin–orbit coupling, which can change them.", "The remaining notes are on the crystal's structure and ground state.", "The gap in r²SCAN+rVV10 is typically 20 to 30% too narrow, by our tests.", "With spin–orbit coupling a gap in r²SCAN+rVV10 is usually too narrow, so it needn't be nearer the real one than the gap without."], "caution": "Some of these results are doubtful; see the notes after them.", "values": {"gap_slope_with_pressure_meV_per_GPa": -53.5, "gap_slope_with_log_volume_eV": 1.52, "least_direct_gap_slope_with_log_volume_eV": 0.12, "hydrostatic_bulk_modulus_GPa": 28.5}, "structure": {"cell": {"a": 8.312, "c": 6.688}, "sites": [["Sr", "2a", 0, 0, 0], ["Al", "4c", 0, 0.5, 0], ["Te", "8j", 0.1727, 0.6727, 0.25]], "relaxed_in": "r²SCAN+rVV10", "starting_structure": "a calculated one from the Materials Project"}, "ground_state": {"method": "r²SCAN+rVV10", "program": "dft", "energy_above_hull_meV_per_atom": 13, "band_gap_eV": 1.85, "band_gap_with_spin_orbit_eV": 1.65, "magnetic_order": "none"}, "notes_on_the_results": {"notes": ["With 2% less and more volume (steps of 0.02 in ln V), and the shape and atoms relaxed, the pressure changes by +0.59 and −0.55 GPa, which is a bulk modulus of 28.5 GPa. Each 1% of volume changes a by 0.41% and c by 0.18%.", "The r²SCAN+rVV10 gap changes by −31 meV when squeezed and by +30 meV when stretched, so dE/d ln V is 1.52 eV and dE/dP is −53.5 meV per GPa.", "The least direct gap changes by −2 meV when squeezed and by +2 meV when stretched, so its dE/d ln V is 0.12 eV and its dE/dP is −4.4 meV per GPa.", "A slope of under 1 eV in the volume is within the method's error, so even its sign is unsure.", "The remaining notes are on the crystal's structure and ground state.", "The crystal lies 13 meV per atom above another structure of this formula, one built by analogy with a form of BaAl₂Te₄, in space group P4/nbm."]}, "run_times": {"this_property": ["r²SCAN+rVV10 relaxation in a fixed cell, 5 runs (7 atoms, 192 k-points): from 8 s (1 step) to 14 s (3 steps) on 16 vCPUs (AMD EPYC), summing to 49 s.", "r²SCAN+rVV10 single point with band energies, 3 runs (7 atoms, 45 k-points, bands at 25 k-points): 14 to 15 s each on 4 vCPUs (AMD EPYC), summing to 43 s.", "Together these used 16 vCPU-minutes."]}}